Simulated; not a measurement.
{"film": "NiAl", "face": "NiAl(100)", "precursor": "Ni(iPr-dad)2", "co_reactants": ["Al(CH3CH(CH2)CH3)3"], "abbreviations": {"CH3CH(CH2)CH3": "isobutyl, C4H9", "iPr-dad": "1,4-diisopropyl-1,4-diazabutadiene, C8H16N2"}, "about": "A calculated cycle of thermal atomic layer deposition (ALD), in growth on one face of the film itself, so it says nothing of nucleation on another material. Its values are calculated, and use a measurement only where they say so. The precursor and the process may never have been tried, and volatility wasn't calculated. * marks an adsorbed species, (g) a gas and (s) a solid. Formulas show which atoms are joined, and no multiple bonds.", "caveat": "In rev-vdW-DF2's tests of this slab with Cl, CO and an adatom, a finer k-mesh than the energies' moved an energy of adsorption by up to 0.02 eV (1.4%), a wider cell (where the site was the same) by 0.007 eV (0.4%), and more held layers by 0.03 eV (1.9%), where the percentages are of those energies' mean size.", "series": ["Thermal ALD on NiAl(100) with Al(CH3CH(CH2)CH3)3, in which the metal's precursor changes", "Thermal ALD on NiAl(100) from Ni(iPr-dad)2, in which the co-reactant changes", "Thermal ALD from Ni(iPr-dad)2 and Al(CH3CH(CH2)CH3)3, in which the film or its face changes"], "conditions": "Ni(iPr-dad)2 at 10 Pa for 2 s, then Al(CH3CH(CH2)CH3)3 at 100 Pa for 10 s, each followed by 5 s in vacuum.", "method": {"slab": "The slab was cut from the crystal at rev-vdW-DF2's lattice (a = 2.881 Å), and is 8.6 Å thick, with its lowest 57% of atoms held and Al outermost. In rev-vdW-DF2 its surface energy is 26% above that of the lowest face that was tried, (110), at chemical potentials midway between those of the film's equilibria with its two neighbouring solids.", "dft": "Plane-wave PAW DFT in our DFT code. Each adsorbed fragment and each step was calculated alone on a slab about 11 to 14 Å wide. Learned potentials proposed poses and paths, and rev-vdW-DF2 gave the structures and the adsorbates' harmonic vibrations. r²SCAN+rVV10, optB88-vdW and RPBE are single points on those. optB88-vdW is close kin to rev-vdW-DF2, so their agreement shows little. RPBE has no dispersion, and can leave a molecule unbound on those structures, which acts as a false barrier to its landing, so its kinetics means little for bulky precursors.", "network": "The steps were listed by rule: the loss of each ligand, the scissions of small fragments, chosen transfers of H and of ligands, and the ways to volatile products. A step outside that list may be faster. A metal complex or silane that any of our cycles doses is taken only in the pose in which it lands, even where a step makes it on the face. Some have a form that is lower by 0.2 to about 2 eV, so such a step can be far too slow. A larger ligand breaks down only by the one or two routes that a rough search with the learned potential PET-MAD found easiest, and takes H in one order. That choice matters: for one Ru precursor, adding other cycles' carbon fragments cut the growth 7 to 600 times, and the precursor's own deposition thousands of times. The co-reactant by itself runs on all this cycle's steps, which depend on the precursor's ligands, so its own deposit, and whether growth counts as self-limited, can differ greatly between cycles on one face.", "rates": "Harmonic transition-state theory, on the adsorbates' own modes less a saddle's lowest, with those under 50 cm⁻¹ raised to that, and ideal gases with their full entropy. There's no tunnelling, and equivalent paths count once. Diffusion and a molecule's landing in its adsorbed state are assumed to have no barrier. An atom joins or leaves a solid, with no barrier, as a bare adatom. On a flat face a lone one usually lies well above the solid, so the last ligand may leave more easily at a real step or island. A metal atom can also do so with one of the face's O, as at a kink, and in a further run with one halogen. Either can give etching, which may or may not be real. Where DFT's layers of a compound film's own elements, or of Al or Zn, gather into islands, atoms also pass straight between those and the solids, which can speed etching as well as growth, though a step's values are a lone adatom's. Other atoms first have to leave theirs.", "simulation": "Our own mean-field rate equations, with 15 sites a nm² and nothing fitted to measurements, ran from the clean face for up to 100 cycles. Residues can go on building up for thousands, so even a growth that isn't marked as still changing may later fall, or stop. By-products never return, one with a metal, Si or B but no C or H leaves no faster than its vapour pressure in that functional allows (where it isn't also a reactant, and the calculated solids and 100 Pa of O2 can make it up; RPBE's is often many powers of ten above the others', and can give false etching), and the face keeps its structure. In a cycle, residues stay on top and block the face, and a solid that their chemical potentials favour is only noted. The precursor was also run by itself, on the steps that all its cycles on this face share, and once more with its metal's carbides, nitrides, oxides and phosphides free to grow and one atomic layer of the film within reach. Any carbon of its own can also become graphite, with no barrier, in a third such run, and in no other. In those three its own O, and its N except on a nitride, are crowded as its other fragments are. No other solid has a surface of its own, so the model can miss the growth of an oxide that ends a real window. The cycles ended sooner only where they repeated exactly, or were very slow to integrate. Any others are marked as still changing if their deposit varied by over 5% plus 0.005 atoms a nm² in the last 30, unless they swing. A swing's mean can depend on the time steps. The metal and each calculated compound of the film's two elements can grow, with no barrier to nucleation or to mixing, though a bare metal atom reaches a compound only through its pure solid, and one atomic layer of the earlier film can react in each cycle, or in the whole of a reactant's run by itself. Many windows rest on that depth. Bare foreign adatoms that are under 1e-20 a site name no solid, unless the face also holds islands of them, or bare carbon chains.", "crowding": "A fragment's binding weakens as in DFT's layers of it, or of one with the same two or more atoms other than H, and steeply beyond the densest, which a small cell can make too sharp for a large ligand. Any other, and NH3, is raised by the layer's spreading pressure times its van der Waals footprint, and if it's volatile by at most its binding. Any attraction in DFT's layers is left out, unless single atoms gather into islands. A gas with a calculated vapour pressure counts as volatile above 1e-4 Pa, a sharp switch that can itself start or stop the growth. Only this cycle's own layers lend their curves, so another cycle on this face may crowd the same fragment differently. A molecule that may lie on top of the layer takes almost no room, so one that evaporates slowly can pile up past a layer. A metal complex's saddle is raised as its reactants are, and any other by the mean of its two sides. There are no hydrogen bonds between unlike species, so NH3 and H2O are hindered too much. In 5678 of our rev-vdW-DF2 calculations of a fragment or a saddle in a layer of another, made after this rule was chosen, the mean rise was 0.52 eV, and 0.80 eV by this rule, whose mean error was 0.50 eV (77% of the rises' mean size). 40% of those layers were of O, CO, Cl or F, and 75% on pure metals. A full layer can jam, since a step's products need their whole size in it, which can give a false lack of growth. Growth can be very sensitive to those sizes: making one residue 7% smaller cut one cycle's a hundredfold, and giving fragments that differ only in H their own sizes, in place of one, moved some onsets by over 200 K, in several functionals alike. The model also assumes that H crowds only H, that bare metal atoms crowd only each other, that a co-reactant's own O, N, halogen, Si, B, Al or Zn species crowd only each other (but for O beside a halide or oxide precursor), and that all the rest crowd each other. In DFT's layers those groups do crowd each other. The assumption stands in for a real layer's defects and for reactions on top of it, so the groups' amounts can add up to more than a real face holds. One further run has a single group. Where a layer was calculated in two cells, and its lone fragment binds more strongly in the wider one than in the narrower, that gain is left out, as is any smaller repulsion."}, "checks_against_measurements": ["This model missed our pass mark against published processes (70% of each outcome right, and temperatures within 50 K, better than guessing their median and 75% in order). So did an earlier version, whose cases guided its changes. It ran at its own doses, on flat faces, and is fitted to no case, but wasn't built blind to any. Growth counted, self-limited or not, at any temperature that the paper tried, unless one foreign solid stayed favoured. The figures are rev-vdW-DF2's. Its new cases are too few for a pass. Of 6 processes that grew the metal, it grew it in 3, but all of those are just old cases with one more dose. In 6 that grew an oxide or a nitride, it grew no metal, but nothing else either. For 7 precursors, its temperatures of decomposition were a mean 219 K from the published ones (42% of the absolute temperature; +162 K with its sign), or 120 K (23%; +40 K) if their carbon can become graphite, against 85 K for guessing their median. Many of the published ones are only upper bounds, and one is disputed. On the old cases, which are no test of the changes, it grew the metal in 19 of the 24 that did (RPBE in 4, and rev-vdW-DF2 in 2 if every adsorbate crowds every other), and wrongly in 3 of the 11 that didn't. It was off by 78 K (16%; +58 K) in 18 lowest reported temperatures of growth, against 47 K for guessing, and by 267 K (50%; +255 K) in 8 of decomposition, or 126 K (24%; +37 K) with graphite, against 86 K. Temperatures outside 50 to 650 °C count as those ends, and without graphite 9 of the 15 precursors didn't decompose below 650 °C. Most of the processes that grew the metal burn the ligands of Ru, Rh or Ir, and none confirms the model's growth from a chloride, or of a silicide or an aluminide.", "The model also missed our pass mark on published processes for Co, Cu, Ni, Pt, W and four nitrides, with no silicide or aluminide among them. They were listed beforehand, but the model was then changed after runs on closely related cycles, and a few weren't calculated. In rev-vdW-DF2 it grew the metal in 13 of 15 that did (7 if every adsorbate crowds every other, and 4 in RPBE), though two of those were only a Cu precursor's own decomposition. The count stayed at 13 until more of nitrogen's steps were added, which made it 14, but that came after these results had been seen, so the gain is no test. It grew the metal in just 2 of 12 more that had been set aside as poorer tests. It grew a conducting nitride in 2 of 10 that did, and only from 450 °C. Of 28 that gave an oxide, another nitride or nothing, it wrongly grew the conductor in 11 (4 with that crowding), and nothing in 14. With O₂ or O₃ as the only co-reactant, all 12 processes of Co, Cu, Ni and W really gave oxides, but it gave the metal in 7. It was off by a mean 122 K (23% of the absolute temperature; +89 K with its sign) in 11 lowest reported temperatures of growth, most of all on the nitrides, against 79 K for guessing their median. In 11 temperatures of decomposition, many only bounds and none on Cu or Ni, it was off by 264 K (51%; +264 K), or 135 K (26%; +84 K) with graphite, against 66 K. Those figures count as 650 °C the 2 that didn't grow below that, and the 7 that didn't decompose (1 with graphite).", "Against the tabulated enthalpies of 26 whole reactions of 12 precursors (halides, carbonyls and RuO₄), for each molecule of precursor, the mean absolute error was 1.57 eV (47% of the mean size) in rev-vdW-DF2, 1.59 (47%) in r²SCAN+rVV10, 1.94 (57%) in optB88-vdW and 1.76 (52%) in RPBE. Every one was too far uphill in every method, so the methods' spread doesn't show this error. VASP repeated three of them in all but RPBE, and was a further 0.05 to 0.36 eV uphill (2% to 13% of the error). In rev-vdW-DF2, 93 differences between them of over 0.3 eV (5.1 on average) were 15% off, and 95% had the right sign. So rev-vdW-DF2 missed our pass mark (0.5 eV and 15%). For 3 that burn two precursors' ligands, the mean absolute error was 5.53 eV (8.9% of the mean size) in rev-vdW-DF2, 4.46 (7.1%) in r²SCAN+rVV10, 5.67 (9.1%) in optB88-vdW and 4.88 (7.8%) in RPBE. So rev-vdW-DF2 missed our pass mark (the same).", "Against 15 barriers of small molecules on Ru, Rh, Ir and NiAl, derived from measurements (three are those of functionals that match molecular beams, one of them RPBE), the mean absolute error was 0.41 eV (46% of the mean size) in rev-vdW-DF2, 0.50 (55%) in r²SCAN+rVV10, 0.35 (39%) in optB88-vdW and 0.16 (18%) in RPBE. On average rev-vdW-DF2 put the 7 from the gas 0.56 eV (77%) too low, the 5 splittings on the surface 0.29 eV (31%) too low and the 3 recombinations 0.28 eV (22%) too high. In rev-vdW-DF2, 29 differences between them of over 0.2 eV (0.87 on average) were 58% off, and 86% had the right sign. So rev-vdW-DF2 missed our pass mark (0.2 eV and 25%, with differences under 50% off and 85% right in sign). RPBE met it. Trends between faces are barely tested. No measured case had a halogen, a precursor or a large ligand, or was on Mo or a silicide.", "Against 9 binding energies of H, O and small molecules on Ru, Rh and Ir, derived from measurements, the mean absolute error was 0.33 eV (29% of the mean size) in rev-vdW-DF2, 0.49 (43%) in r²SCAN+rVV10, 0.33 (29%) in optB88-vdW and 0.29 (25%) in RPBE. In rev-vdW-DF2, all of them were too strong. RPBE's error is mostly that of NH₃ and two alkanes, which it binds too weakly or not at all. In rev-vdW-DF2, 7 differences between them of over 0.2 eV (0.61 on average) were 25% off, and 100% had the right sign. So rev-vdW-DF2 missed our pass mark (0.2 eV and 25%, with differences under 50% off and 85% right in sign). Trends between faces are barely tested. No measured case had a halogen, a precursor or a large ligand, or was on Mo or a compound."], "this_network": {"fragments": 91, "steps": {"with a saddle": 123, "with an estimated top": 2}, "layers": 15}, "how_steps_are_given": "Each functional's list is the reaction energy and the barrier (electronic, in eV), and log10 of the rate constant per second at 200, 300 and 400 °C. All are for the bare face, and count from reactants that lie apart, so crowding changes them. A rate is the constant times each reactant's coverage, and a landing's is for one site at its dose's pressure. The bonds and the prefactor are rev-vdW-DF2's, and the prefactor goes with the electronic barrier at 300 °C. The lists of fastest steps rank only scissions, chosen transfers and desorption, and not additions or most other reverse steps, which may be faster.", "cycle": {"simulation": "rev-vdW-DF2's at 400 °C", "outcome": "the cycles deposit an excess of the co-reactant's metal, with solid AlN favoured; the co-reactant by itself, from the clean face, goes on depositing its own metal", "route": "A closed route for one unit of film, which doesn't run at any useful rate. It's pieced together from the commonest steps in any of that simulation's cycles, with a preference for taking up a co-reactant and for ordinary by-products.", "net": {"reaction": "Ni(iPr-dad)2(g) + Al(CH3CH(CH2)CH3)3(g) → NiAl(s) + 2 iPr-dad(g) + 3 CH3C(CH2)CH3(g) + 3/2 H2(g)", "electronic energy, and free energy at 200, 300 and 400 °C with each gas at 1 bar, in eV": {"rev-vdW-DF2": [1.59, -2.43, -3.16, -3.89], "r²SCAN+rVV10": [1.92, -2.1, -2.83, -3.56], "optB88-vdW": [1.87, -2.15, -2.88, -3.61], "RPBE": [-0.2, -4.22, -4.95, -5.68]}, "agreement": "The functionals agree on the sign at 300 °C, where they differ by up to 2.12 eV, or 61% of its mean size.", "by_other_methods": {"about": "Enthalpy at 298 K, partly from measurement. The gases and the solid's free atoms are in each method, in Gaussians, with rev-vdW-DF2's vibrations. The atoms condense by their elements' measured enthalpies of sublimation (CRC Handbook, 2000), and a compound forms from its elements in rev-vdW-DF2. It has no spin–orbit coupling, whose lowering of a heavy atom would put deposition further downhill. No rate or simulation uses it. Against the tabulated enthalpies of 12 reductions of gaseous halides and oxides by H₂, the mean absolute error was 0.46 eV (20% of the mean size) in ωB97M-V, 0.55 (23%) in ωB97M(2) and 0.35 (15%) in CCSD(T). So ωB97M-V missed our pass mark (0.5 eV and 15%). On the 26 reactions by which the slabs' methods were checked, the mean absolute error was 0.72 eV (21% of the mean size) in ωB97M-V, 0.85 (25%) in ωB97M(2) and 0.32 (9.4%) in CCSD(T). On the 3 that burn ligands, the mean absolute error was 1.68 eV (2.7% of the mean size) in ωB97M-V, 1.68 (2.7%) in ωB97M(2) and 0.32 (2.1%) in CCSD(T) (on the 1 that gave a value). No scored case had Rh or Ir. The double hybrid ωB97M(2) can break down on Ni and Co complexes: it gives 4.0 eV for Ni(CO)4 → Ni + 4 CO, over twice CCSD(T)'s 1.9. No scored case had Co.", "enthalpy_at_25_°C_eV": {"ωB97M-V": 0.91, "ωB97M(2)": 1.29}}}, "doses": [{"dose": "Ni(iPr-dad)2", "sum": "Ni(iPr-dad)2(g) + Al* → NiAl(s) + 2 iPr-dad(g)", "steps": [{"step": "Ni(iPr-dad)2(g) → Ni(iPr-dad)2*", "rev-vdW-DF2": [-2.64, 0.0, 3.6, 3.6, 3.6], "r²SCAN+rVV10": [-3.55, 0.0, 3.6, 3.6, 3.6], "optB88-vdW": [-2.91, 0.0, 3.6, 3.6, 3.6], "RPBE": [0.0, 0.0, -3.8, -3.8, -3.7]}, {"step": "Ni(iPr-dad)2* → Ni(iPr-dad)* + iPr-dad*", "note": "Its top isn't a converged saddle, but is held where a learned potential's was. In DFT further bonds parted beyond its top.", "rev-vdW-DF2": [-4.69, 0.09, 11.7, 11.9, 12.0], "r²SCAN+rVV10": [-4.19, 0.21, 10.5, 10.8, 11.1], "optB88-vdW": [-4.62, 0.11, 11.5, 11.7, 11.9], "RPBE": [-4.47, 0.17, 10.9, 11.2, 11.4], "log10_prefactor": 12.7}, {"step": "Ni(iPr-dad)* → Ni* + iPr-dad*", "rev-vdW-DF2": [-0.37, 5.1, 6.3, 7.3], "r²SCAN+rVV10": [-0.23, 0.88, 3.8, 5.3, 6.4], "optB88-vdW": [-0.47, 0.71, 5.7, 6.9, 7.7], "RPBE": [-0.38, 0.84, 4.3, 5.7, 6.7], "bonds_at_the_saddle": "Ni–C 2.92 Å", "log10_prefactor": 13.1}, {"step": "iPr-dad* → iPr-dad(g)", "times": "2", "rev-vdW-DF2": [4.16, 4.16, -24.2, -16.5, -11.1], "r²SCAN+rVV10": [4.47, 4.47, -27.5, -19.2, -13.4], "optB88-vdW": [4.34, 4.34, -26.1, -18.0, -12.4], "RPBE": [2.08, 2.08, -2.1, 1.8, 4.4], "log10_prefactor": 20.1}, {"step": "Ni* → Ni(s)", "reaction_energy_eV": {"rev-vdW-DF2": 0.21, "r²SCAN+rVV10": -0.05, "optB88-vdW": 0.28, "RPBE": 0.38}}, {"step": "Ni(s) + Al* → NiAl(s)", "reaction_energy_eV": {"rev-vdW-DF2": -0.79, "r²SCAN+rVV10": -0.84, "optB88-vdW": -0.71, "RPBE": -0.78}}]}, {"dose": "Al(CH3CH(CH2)CH3)3", "sum": "Al(CH3CH(CH2)CH3)3(g) → Al* + 3 CH3C(CH2)CH3(g) + 3/2 H2(g)", "steps": [{"step": "Al(CH3CH(CH2)CH3)3(g) → Al(CH3CH(CH2)CH3)3*", "rev-vdW-DF2": [-1.78, 0.0, 4.8, 4.7, 4.7], "r²SCAN+rVV10": [-1.91, 0.0, 4.8, 4.7, 4.7], "optB88-vdW": [-1.93, 0.0, 4.8, 4.7, 4.7], "RPBE": [0.15, 0.15, -3.0, -2.7, -2.4]}, {"step": "Al(CH3CH(CH2)CH3)3* → Al(CH3CH(CH2)CH3)2* + CH3CH(CH2)CH3*", "rev-vdW-DF2": [-0.98, 0.03, 12.3, 12.3, 12.4], "r²SCAN+rVV10": [-1.02, 0.07, 11.8, 12.0, 12.1], "optB88-vdW": [-0.91, 0.02, 12.4, 12.4, 12.5], "RPBE": [-1.28, 0.0, 13.0, 12.9, 12.9], "bonds_at_the_saddle": "Al–C 2.56 Å", "log10_prefactor": 12.6}, {"step": "Al(CH3CH(CH2)CH3)2* → Al(CH3CH(CH2)CH3)* + CH3CH(CH2)CH3*", "rev-vdW-DF2": [-0.84, 0.16, 10.9, 11.2, 11.5], "r²SCAN+rVV10": [-0.83, 0.22, 10.3, 10.7, 11.0], "optB88-vdW": [-0.87, 0.14, 11.2, 11.4, 11.6], "RPBE": [-1.08, 0.1, 11.6, 11.8, 11.9], "bonds_at_the_saddle": "Al–C 2.68 Å", "log10_prefactor": 12.7}, {"step": "Al(CH3CH(CH2)CH3)* → Al* + CH3CH(CH2)CH3*", "rev-vdW-DF2": [-0.28, 0.68, 5.5, 6.7, 7.5], "r²SCAN+rVV10": [-0.34, 0.7, 5.3, 6.5, 7.4], "optB88-vdW": [-0.27, 0.74, 4.9, 6.2, 7.1], "RPBE": [0.06, 1.11, 1.0, 3.0, 4.4], "bonds_at_the_saddle": "Al–C 2.61 Å", "log10_prefactor": 12.7}, {"step": "CH3CH(CH2)CH3* → CH3C(CH2)CH3* + H*", "times": "3", "rev-vdW-DF2": [-0.3, 0.74, 6.1, 7.4, 8.2], "r²SCAN+rVV10": [-0.28, 0.78, 5.7, 7.0, 7.9], "optB88-vdW": [-0.36, 0.73, 6.2, 7.4, 8.3], "RPBE": [-0.08, 0.82, 5.3, 6.7, 7.6], "bonds_at_the_saddle": "C–H 2.00 Å", "log10_prefactor": 13.9}, {"step": "CH3C(CH2)CH3* → CH3C(CH2)CH3(g)", "times": "3", "rev-vdW-DF2": [1.6, 1.6, 0.7, 3.6, 5.6], "r²SCAN+rVV10": [1.68, 1.68, -0.3, 2.8, 4.9], "optB88-vdW": [1.67, 1.67, -0.1, 2.9, 5.0], "RPBE": [0.68, 0.68, 10.4, 11.6, 12.4], "log10_prefactor": 17.6}, {"step": "2 H* → H2*", "times": "3/2", "rev-vdW-DF2": [1.0, 1.2, 0.7, 2.9, 4.5], "r²SCAN+rVV10": [1.13, 1.35, -0.9, 1.6, 3.4], "optB88-vdW": [1.07, 1.28, -0.2, 2.2, 3.9], "RPBE": [0.84, 1.16, 1.1, 3.3, 4.8], "bonds_at_the_saddle": "H–H 0.83 Å", "log10_prefactor": 13.5}, {"step": "H2* → H2(g)", "times": "3/2", "rev-vdW-DF2": [0.04, 0.04, 11.3, 11.2, 11.1], "r²SCAN+rVV10": [0.03, 0.03, 11.4, 11.3, 11.2], "optB88-vdW": [0.05, 0.05, 11.2, 11.1, 11.0], "RPBE": [0.0, 0.0, 11.7, 11.5, 11.4], "log10_prefactor": 11.5}]}]}, "competing_reactions": {"fastest_steps_of_each_reactant_and_ligand": {"Ni(iPr-dad)2*": [{"step": "Ni(iPr-dad)2* → Ni(iPr-dad)* + iPr-dad*", "values": "as above"}, {"step": "Ni(iPr-dad)2* → Ni(CH3CH(CH2)NCHCHNCH(CH3)CH3)(iPr-dad)* + H*", "rev-vdW-DF2": [-4.15, 1.15, 2.2, 4.1, 5.4], "r²SCAN+rVV10": [-3.77, 1.23, 1.4, 3.4, 4.8], "optB88-vdW": [-4.16, 1.21, 1.6, 3.5, 4.9], "RPBE": [-3.34, 1.19, 1.9, 3.8, 5.1], "bonds_at_the_saddle": "C–H 1.55 Å", "log10_prefactor": 14.2}, {"step": "Ni(iPr-dad)2* → Ni(iPr-dad)2(g)", "rev-vdW-DF2": [2.64, 2.64, -7.8, -2.8, 0.6], "r²SCAN+rVV10": [3.55, 3.55, -17.4, -10.8, -6.2], "optB88-vdW": [2.91, 2.91, -10.6, -5.2, -1.4], "RPBE": [0.0, 0.0, 13.0, 13.1, 13.1], "log10_prefactor": 20.4}], "Al(CH3CH(CH2)CH3)3*": [{"step": "Al(CH3CH(CH2)CH3)3* → Al(CH3CH(CH2)CH3)2* + CH3CH(CH2)CH3*", "values": "as above"}, {"step": "Al(CH3CH(CH2)CH3)3* → Al(CH3CH(CH2)CH3)3(g)", "rev-vdW-DF2": [1.78, 1.78, 0.2, 3.5, 5.8], "r²SCAN+rVV10": [1.91, 1.91, -1.2, 2.4, 4.8], "optB88-vdW": [1.93, 1.93, -1.4, 2.2, 4.6], "RPBE": [-0.15, 0.0, 13.0, 13.1, 13.1], "log10_prefactor": 19.2}], "iPr-dad*": [{"step": "iPr-dad* → CH3CH(CH3)NCHCH* + CH3CH(CH3)N*", "rev-vdW-DF2": [-0.74, 0.64, 7.0, 8.1, 8.9], "r²SCAN+rVV10": [-0.75, 0.64, 7.0, 8.1, 8.9], "optB88-vdW": [-0.82, 0.59, 7.5, 8.6, 9.3], "RPBE": [-1.13, 0.62, 7.2, 8.3, 9.1], "log10_prefactor": 13.8}, {"step": "iPr-dad* → 2 CH3CH(CH3)NCH*", "rev-vdW-DF2": [-0.91, 0.81, 4.9, 6.4, 7.4], "r²SCAN+rVV10": [-0.91, 0.87, 4.2, 5.8, 7.0], "optB88-vdW": [-0.98, 0.78, 5.2, 6.6, 7.6], "RPBE": [-1.03, 0.72, 5.9, 7.2, 8.1], "log10_prefactor": 13.5}, {"step": "iPr-dad* → CH3CH(CH2)NCHCHNCH(CH3)CH3* + H*", "rev-vdW-DF2": [-0.58, 1.31, -0.2, 2.1, 3.7], "r²SCAN+rVV10": [-0.69, 1.3, -0.1, 2.1, 3.7], "optB88-vdW": [-0.6, 1.41, -1.2, 1.2, 3.0], "RPBE": [-0.53, 1.35, -0.6, 1.7, 3.4], "log10_prefactor": 13.6}, {"step": "iPr-dad* → iPr-dad(g)", "values": "as above"}], "CH3CH(CH2)CH3*": [{"step": "CH3CH(CH2)CH3* → CH3C(CH2)CH3* + H*", "values": "as above"}]}, "the_precursor_alone": {"about": "One dose and purge of the precursor on the clean face at 400 °C, in rev-vdW-DF2's simulation.", "gases_given_off_less_taken_up_per_nm2": {"H2(g)": 5.4, "Ni(iPr-dad)2(g)": -0.8, "CH3CCH(g)": 0.08, "CH3CH(CH3)NCH2(g)": 0.062, "C2H2(g)": 0.014, "CH3CH2CH3(g)": 0.0057}, "left_on_each_nm2": {"CH2C(CH2)N*": 1.6, "CHCHN*": 1.5, "CH2CCH*": 1.5, "Ni*": 1.1, "Al*": 0.27, "C*": 0.054}, "one_of_its_routes": "Ni(iPr-dad)2(g) → Ni* + 2 CH2C(CH2)N* + 2 CH2CCH* + 2 CHCHN* + 7 H2(g)", "steps": [{"step": "Ni(iPr-dad)2(g) → Ni(iPr-dad)2*", "values": "as above"}, {"step": "Ni(iPr-dad)2* → Ni(iPr-dad)* + iPr-dad*", "values": "as above"}, {"step": "Ni(iPr-dad)* → Ni* + iPr-dad*", "values": "as above"}, {"step": "iPr-dad* → CH3CH(CH3)NCHCH* + CH3CH(CH3)N*", "times": "2", "values": "as above"}, {"step": "CH3CH(CH3)NCHCH* → CH3C(CH3)NCHCH* + H*", "times": "2", "rev-vdW-DF2": [0.27, 0.87, 4.9, 6.2, 7.1], "r²SCAN+rVV10": [0.31, 0.97, 3.8, 5.3, 6.3], "optB88-vdW": [0.24, 0.88, 4.8, 6.1, 7.0], "RPBE": [0.33, 1.11, 2.4, 4.1, 5.3], "bonds_at_the_saddle": "C–H 1.54 Å", "log10_prefactor": 13.8}, {"step": "CH3C(CH3)NCHCH* → CH3CCH3* + CHCHN*", "times": "2", "rev-vdW-DF2": [-0.75, 0.82, 5.3, 6.6, 7.6], "r²SCAN+rVV10": [-0.83, 0.84, 5.1, 6.5, 7.5], "optB88-vdW": [-0.85, 0.75, 6.1, 7.3, 8.2], "RPBE": [-0.65, 1.02, 3.1, 4.9, 6.1], "bonds_at_the_saddle": "N–C 2.25 Å", "log10_prefactor": 13.9}, {"step": "CH3CH(CH3)N* → CH3C(CH3)N* + H*", "times": "2", "rev-vdW-DF2": [-0.41, 0.17, 12.0, 12.1, 12.2], "r²SCAN+rVV10": [-0.47, 0.13, 12.5, 12.5, 12.5], "optB88-vdW": [-0.42, 0.2, 11.7, 11.9, 12.0], "RPBE": [-0.45, 0.31, 10.5, 10.9, 11.2], "bonds_at_the_saddle": "C–H 1.54 Å", "log10_prefactor": 13.6}, {"step": "CH3C(CH3)N* → CH3C(CH2)N* + H*", "times": "2", "rev-vdW-DF2": [-0.44, 0.91, 3.7, 5.1, 6.1], "r²SCAN+rVV10": [-0.51, 1.0, 2.8, 4.3, 5.4], "optB88-vdW": [-0.49, 0.89, 3.9, 5.2, 6.2], "RPBE": [-0.14, 1.12, 1.5, 3.2, 4.5], "bonds_at_the_saddle": "C–H 1.70 Å", "log10_prefactor": 13.1}, {"step": "CH3C(CH2)N* → CH2C(CH2)N* + H*", "times": "2", "rev-vdW-DF2": [-0.96, 0.88, 4.8, 6.1, 7.1], "r²SCAN+rVV10": [-1.03, 1.01, 3.4, 5.0, 6.1], "optB88-vdW": [-1.01, 0.84, 5.1, 6.4, 7.4], "RPBE": [-0.79, 0.97, 3.8, 5.3, 6.4], "bonds_at_the_saddle": "C–H 1.81 Å", "log10_prefactor": 13.9}, {"step": "CH3CCH3* → CH3CCH2* + H*", "times": "2", "rev-vdW-DF2": [-0.29, 0.96, 4.4, 5.9, 7.0], "r²SCAN+rVV10": [-0.38, 0.97, 4.2, 5.8, 6.9], "optB88-vdW": [-0.32, 0.96, 4.4, 5.9, 7.0], "RPBE": [-0.19, 1.07, 3.2, 5.0, 6.2], "bonds_at_the_saddle": "C–H 1.77 Å", "log10_prefactor": 14.4}, {"step": "CH3CCH2* → CH3CCH* + H*", "times": "2", "rev-vdW-DF2": [-0.35, 0.51, 8.5, 9.3, 9.8], "r²SCAN+rVV10": [-0.25, 0.56, 8.0, 8.9, 9.5], "optB88-vdW": [-0.43, 0.48, 8.8, 9.5, 10.0], "RPBE": [-0.31, 0.57, 7.9, 8.8, 9.4], "bonds_at_the_saddle": "C–H 1.76 Å", "log10_prefactor": 13.8}, {"step": "CH3CCH* → CH2CCH* + H*", "times": "2", "rev-vdW-DF2": [-0.24, 1.13, 2.1, 4.0, 5.3], "r²SCAN+rVV10": [-0.4, 1.07, 2.7, 4.5, 5.7], "optB88-vdW": [-0.27, 1.18, 1.6, 3.6, 4.9], "RPBE": [-0.11, 1.27, 0.6, 2.7, 4.2], "bonds_at_the_saddle": "C–H 1.56 Å", "log10_prefactor": 13.9}, {"step": "2 H* → H2*", "times": "7", "values": "as above"}, {"step": "H2* → H2(g)", "times": "7", "values": "as above"}]}, "by_thermodynamics": {"about": "Each reactant's most favourable overall reaction by itself or with the film, whatever its rate, among the calculated solids and this network's gases, by rev-vdW-DF2's free energy at 300 °C.", "Ni(iPr-dad)2": {"reaction": "23/2 NiAl(s) + Ni(iPr-dad)2(g) → 5/2 Ni5Al3(s) + 4 AlN(s) + 8 C(s) + 8 CH4(g)", "electronic energy, and free energy at 200, 300 and 400 °C with each gas at 1 bar, in eV": {"rev-vdW-DF2": [-13.18, -17.74, -18.55, -19.34], "r²SCAN+rVV10": [-13.68, -18.25, -19.06, -19.84], "optB88-vdW": [-14.22, -18.79, -19.6, -20.38], "RPBE": [-11.98, -16.54, -17.35, -18.14]}, "agreement": "The functionals agree on the sign at 300 °C, where they differ by up to 2.25 eV, or 12% of its mean size."}, "Al(CH3CH(CH2)CH3)3": {"reaction": "2 NiAl(s) + Al(CH3CH(CH2)CH3)3(g) → Ni2Al3(s) + 21/4 C(s) + 27/4 CH4(g)", "electronic energy, and free energy at 200, 300 and 400 °C with each gas at 1 bar, in eV": {"rev-vdW-DF2": [-3.13, -6.94, -7.64, -8.32], "r²SCAN+rVV10": [-3.15, -6.96, -7.66, -8.35], "optB88-vdW": [-3.13, -6.94, -7.64, -8.32], "RPBE": [-3.36, -7.17, -7.88, -8.56]}, "agreement": "The functionals agree on the sign at 300 °C, where they differ by up to 0.24 eV, or 3% of its mean size."}}, "decomposition_in_the_gas": {"method": "Single points in Gaussian bases in our DFT code, on PBE0-D3(BJ) structures, for the single steps that a search with the learned potential OrbMol-v2 found likeliest. Saddles have transition-state theory's rates, and bonds that break without one a ceiling, from rejoining at every collision. The rates are for 10 Pa of the vapour in 100 Pa of N2, and are forward ones alone, so less is lost where the products rejoin. Surfaces, chains and routes of several steps aren't counted, and can be far faster. Against 5 measured rates of silanes' and aluminium alkyls' eliminations at high pressure, the rates were off by a mean factor of 18.1 in ωB97M-V, 19.8 in PBE0-D3(BJ) and 86.0 in r²SCAN-D4. As free-energy barriers, in ωB97M-V, 8 differences between them of over 0.2 eV (0.68 on average) were 29% off, and 100% had the right sign. So ωB97M-V missed our pass mark (tenfold, with differences under 50% off and 85% right in sign). No transition metal's rate was checked, nor the slowing at low pressure. These rates aren't in the simulation.", "Ni(iPr-dad)2": {"fastest_at_400_°C": "Ni(iPr-dad)2 → Ni(iPr-dad) + iPr-dad", "doubts": ["Some of these results are doubtful; see the notes after them."], "log10 of a ceiling on the calculated channels' forward rate per second at 200, 300 and 400 °C": {"ωB97M-V": [-4.8, -0.2, 3.0], "PBE0-D3(BJ)": [-4.6, -0.4, 2.6], "r²SCAN-D4": [-3.1, 0.8, 3.5], "ωB97M(2)": [-3.0, 1.3, 4.3]}, "notes_on_the_results": {"doubts": ["The fastest channel, Ni(iPr-dad)2 → Ni(iPr-dad) + iPr-dad, needs a change of spin, so its real rate may be lower by many powers of ten."]}}, "Al(CH3CH(CH2)CH3)3": {"fastest_at_400_°C": "Al(CH3CH(CH2)CH3)3 → AlH(CH3CH(CH2)CH3)2 + CH3C(CH2)CH3", "doubts": ["Some of these results are doubtful; see the notes after them."], "log10 of the calculated channels' forward rate per second at 200, 300 and 400 °C": {"ωB97M-V": [1.4, 3.6, 5.1], "PBE0-D3(BJ)": [2.2, 4.3, 5.7], "r²SCAN-D4": [3.6, 5.4, 6.4], "ωB97M(2)": [1.1, 3.3, 4.9], "CCSD(T)": [1.1, 3.3, 4.9]}, "notes_on_the_results": {"doubts": ["This molecule is one of the check's. At 140 °C and high pressure, ωB97M-V's rate for single molecules is 280 times too fast."]}}}}, "simulated_growth": {"about": "Simulated every 25 °C. Growth is the metal's atoms a nm² in the last cycle, and counts from 0.15. It's unlimited, as in chemical vapour deposition, if it's over 30 or if a dose of the precursor by itself still deposits over a quarter as much after 200 to 1,900 s of it, on the shared steps, which lack any traps or routes that this cycle's add. That deposit may then still be changing, by tenfold or more. What one reactant deposits otherwise is named at about that share, and etching is a net loss of the metal. Such rates assume an endless supply of gas. Self-limited growth needn't be saturated, since the cycle may clear the residues that stop a reactant by itself. A window is where growth is self-limited, the metal's share of the deposit is within 9 at.% of the film's, the precursor doesn't go on depositing with its residues, and no foreign solid is named. One is named only if it's favoured at the end of every dose (in unlimited growth, of the precursor's), among the elements and the incomplete set of compounds, nearly all binary, that were calculated. The face also has to hold over one atom a nm² of each of its foreign elements, even if only in whole ligands, so a solid may be favoured within a window too. Of several, the one that gains most for each of its atoms is named, though another may be more stable. All four functionals put every checked deposition from a halide, a carbonyl or RuO4 too far uphill, by about half of its enthalpy's mean size, so a lack of growth, or etching, may be false even where they agree.", "doubt": "The precursor's carbon has no sink in the model's main runs, so any that stays shuts the face, and limits the growth by assumption. A lack of deposition by the precursor alone, or a window's upper end, is therefore no sign that it's stable. In the other limit, if its carbon can also become graphite with no barrier, which may be too easy, the precursor alone still stops up to 650 °C in rev-vdW-DF2. Other residues, or fragments that don't reach bare C, can still shut the face, so that is no sign of stability either.", "rev-vdW-DF2": {"outcomes": {"50 to 75 °C": "no growth of NiAl, with solid C favoured; the co-reactant by itself, from the clean face, goes on depositing its own metal", "100 to 125 °C": "no growth of NiAl, with solid AlN favoured; the co-reactant by itself, from the clean face, goes on depositing its own metal", "150 °C": "no growth of NiAl, with solid C favoured; the co-reactant by itself, from the clean face, goes on depositing its own metal", "175 to 250 °C": "the cycles deposit an excess of the co-reactant's metal, with solid C favoured; the co-reactant by itself, from the clean face, goes on depositing its own metal", "275 to 300 °C": "the cycles deposit an excess of the co-reactant's metal, with solid AlN favoured; the co-reactant by itself, from the clean face, goes on depositing its own metal", "325 °C": "the cycles deposit an excess of the co-reactant's metal, with solid C favoured; the co-reactant by itself, from the clean face, goes on depositing its own metal", "350 to 475 °C": "the cycles deposit an excess of the co-reactant's metal, with solid AlN favoured; the co-reactant by itself, from the clean face, goes on depositing its own metal", "500 to 525 °C": "the cycles deposit an excess of the co-reactant's metal, with solid C favoured; the co-reactant by itself, from the clean face, goes on depositing its own metal", "550 °C": "the equations couldn't be integrated", "575 to 650 °C": "the cycles deposit an excess of the co-reactant's metal, with solid C favoured; the co-reactant by itself, from the clean face, goes on depositing its own metal"}, "°C": [100, 150, 200, 250, 300, 350, 400], "Ni in a cycle": [0, 0, 0, 0, 0, 0, 0], "Al in a cycle": [0.0097, 0.16, 13, 220, 330, 18000, 95000], "Ni from the precursor alone, with no sink for its carbon": [0, 0, 0, 0, 0, 0, 0], "Ni from the precursor alone, if its residues can form solids, and its carbon graphite, with no barrier": [0, 0, 0, 0, 0, 0, 0], "atoms from Al(CH3CH(CH2)CH3)3 alone, in one dose after a long exposure of the clean face": [43, 180, 280, 440, 3800, 27000, 110000], "still_changing_in_the_last_cycle": "100 to 125 and 250 to 325 °C", "C left in broken ligands by its first dose": [15, 12, 12, 12, 12, 12, 12], "at_150_°C_where_the_cycles_give_no_growth": {"left_on_each_nm2": {"Al*": 12, "Al(CH3CH(CH2)CH3)*": 3.2, "CH2C(CH2)N*": 1.9, "CHCHN*": 1.9}, "most_limiting_step": "Ni(iPr-dad)2* → Ni(iPr-dad)* + iPr-dad*, in the dose and purge of Ni(iPr-dad)2. Its barrier on the bare face is 0.09 eV. Made ten times faster both ways, it raises the growth a few cycles later from 0.0012 to 0.008, the most of 11 tried that pile up no residue. Over the last 20 of 200 more cycles the mean growth is 0.0077 with that haste, and 0.0012 without."}}, "r²SCAN+rVV10": {"outcomes": {"50 to 100 °C": "no growth of NiAl, with solid C favoured; the co-reactant by itself, from the clean face, goes on depositing its own metal", "125 to 150 °C": "no growth of NiAl, with solid AlN favoured; the co-reactant by itself, from the clean face, goes on depositing its own metal", "175 °C": "no growth of NiAl, with solid C favoured; the co-reactant by itself, from the clean face, goes on depositing its own metal", "200 to 250 °C": "the cycles deposit an excess of the co-reactant's metal, with solid C favoured; the co-reactant by itself, from the clean face, goes on depositing its own metal", "275 to 625 °C": "the cycles deposit an excess of the co-reactant's metal, with solid AlN favoured; the co-reactant by itself, from the clean face, goes on depositing its own metal", "650 °C": "the cycles deposit an excess of the co-reactant's metal, with solid C favoured; the co-reactant by itself, from the clean face, goes on depositing its own metal"}, "°C": [100, 150, 200, 250, 300, 350, 400], "Ni in a cycle": [0, 0, 0, 0, 0, 0, 0], "Al in a cycle": [0, 0.046, 2.4, 58, 66, 390, 24000], "Ni from the precursor alone, with no sink for its carbon": [0, 0, 0, 0, 0, 0, 0], "Ni from the precursor alone, if its residues can form solids, and its carbon graphite, with no barrier": [0, 0, 0, 0, 0, 0, 0], "atoms from Al(CH3CH(CH2)CH3)3 alone, in one dose after a long exposure of the clean face": [26, 110, 490, 620, 1500, 14000, 88000], "still_changing_in_the_last_cycle": "100 to 125, 250 to 300 and 375 to 400 °C", "C left in broken ligands by its first dose": [15, 13, 12, 12, 12, 12, 12], "at_175_°C_where_the_cycles_give_no_growth": {"left_on_each_nm2": {"Al*": 9.7, "Al(CH3CH(CH2)CH3)*": 3.2, "H*": 2.0, "CH2C(CH2)N*": 1.9}, "most_limiting_step": "Ni(iPr-dad)2* → Ni(iPr-dad)* + iPr-dad*, in the dose and purge of Ni(iPr-dad)2. Its barrier on the bare face is 0.21 eV. Made ten times faster both ways, it raises the growth a few cycles later from 0.001 to 0.007, the most of 12 tried that pile up no residue. Over the last 20 of 200 more cycles the mean growth is 0.0069 with that haste, and 0.00099 without."}}, "optB88-vdW": {"outcomes": {"50 to 75 °C": "no growth of NiAl, with solid C favoured; the co-reactant by itself, from the clean face, goes on depositing its own metal", "100 to 150 °C": "no growth of NiAl, with solid AlN favoured; the co-reactant by itself, from the clean face, goes on depositing its own metal", "175 °C": "no growth of NiAl, with solid C favoured; the co-reactant by itself, from the clean face, goes on depositing its own metal", "200 °C": "the cycles deposit an excess of the co-reactant's metal, with solid C favoured; the co-reactant by itself, from the clean face, goes on depositing its own metal", "225 to 475 °C": "the cycles deposit an excess of the co-reactant's metal, with solid AlN favoured; the co-reactant by itself, from the clean face, goes on depositing its own metal", "500 to 525 °C": "the equations couldn't be integrated", "550 to 625 °C": "the cycles deposit an excess of the co-reactant's metal, with solid C favoured; the co-reactant by itself, from the clean face, goes on depositing its own metal", "650 °C": "the cycles deposit an excess of the co-reactant's metal, off the film's composition, with solid C favoured; the co-reactant by itself, from the clean face, goes on depositing its own metal"}, "°C": [100, 150, 200, 250, 300, 350, 400], "Ni in a cycle": [0, 0, 0, 0, 0, 0, 0], "Al in a cycle": [0.015, 0.04, 1.3, 170, 91, 3200, 41000], "Ni from the precursor alone, with no sink for its carbon": [0, 0, 0, 0, 0, 0, 0], "Ni from the precursor alone, if its residues can form solids, and its carbon graphite, with no barrier": [0, 0, 0, 0, 0, 0, 0], "atoms from Al(CH3CH(CH2)CH3)3 alone, in one dose after a long exposure of the clean face": [27, 210, 240, 440, 3300, 14000, 61000], "still_changing_in_the_last_cycle": "225 to 375 and 475 °C", "C left in broken ligands by its first dose": [14, 12, 12, 12, 12, 12, 12], "at_175_°C_where_the_cycles_give_no_growth": {"left_on_each_nm2": {"Al*": 11, "Al(CH3CH(CH2)CH3)*": 3.2, "CH2C(CH2)N*": 1.8, "CHCHN*": 1.8}, "most_limiting_step": "Ni(iPr-dad)2* → Ni(iPr-dad)* + iPr-dad*, in the dose and purge of Ni(iPr-dad)2. Its barrier on the bare face is 0.11 eV. Made ten times faster both ways, it raises the growth a few cycles later from 0.0011 to 0.0077, the most of 19 tried that pile up no residue. Over the last 20 of 200 more cycles the mean growth is 0.0077 with that haste, and 0.0011 without."}}, "RPBE": {"outcomes": {"50 to 325 °C": "no growth of NiAl", "350 to 650 °C": "no growth of NiAl; the co-reactant by itself, from the clean face, goes on depositing its own metal"}, "°C": [100, 150, 200, 250, 300, 350, 400], "Ni in a cycle": [0, 0, 0, 0, 0, 0, 0], "Al in a cycle": [0.007, 0.035, 0.015, 0.012, 0.1, 0.14, 0.15], "Ni from the precursor alone, with no sink for its carbon": [0, 0, 0, 0, 0, 0, 0], "Ni from the precursor alone, if its residues can form solids, and its carbon graphite, with no barrier": [0, 0, 0, 0, 0, 0, 0], "atoms from Al(CH3CH(CH2)CH3)3 alone, in one dose after a long exposure of the clean face": [0.0054, 0, 0.017, 0.012, 0.12, 0.16, 0.2], "still_changing_in_the_last_cycle": "100 to 125 and 175 to 475 °C", "C left in broken ligands by its first dose": [0, 0, 0, 0, 0, 0, 0], "at_400_°C_where_the_cycles_give_no_growth": {"left_on_each_nm2": {"Al*": 8.7, "C*": 0.12}, "most_limiting_step": "Ni(iPr-dad)2* → Ni(iPr-dad)* + iPr-dad*, in the dose and purge of Ni(iPr-dad)2. Its barrier on the bare face is 0.17 eV. Made ten times faster both ways, it raises the growth a few cycles later from 9.4e-05 to 0.00073, the most of 36 tried that pile up no residue. Over the last 20 of 200 more cycles the mean growth is 0.00041 with that haste, and 7.3e-05 without."}}, "rev-vdW-DF2, if every adsorbate crowds every other": {"50 to 75 °C": "no growth of NiAl; the co-reactant by itself, from the clean face, goes on depositing its own metal", "100 to 450 °C": "no growth of NiAl, with solid C favoured; the co-reactant by itself, from the clean face, goes on depositing its own metal", "475 °C": "the cycles deposit an excess of the co-reactant's metal, with solid C favoured; the co-reactant by itself, from the clean face, goes on depositing its own metal", "500 to 625 °C": "the cycles deposit an excess of the co-reactant's metal, with solid AlN favoured; the co-reactant by itself, from the clean face, goes on depositing its own metal", "650 °C": "growth, off the film's composition, with solid AlN favoured; the co-reactant by itself, from the clean face, goes on depositing its own metal"}}, "one_simulated_cycle": {"about": "Cycle 100 of rev-vdW-DF2's simulation at 400 °C, on each nm². Only the largest amounts are given.", "doses": [{"dose": "Ni(iPr-dad)2", "gases_given_off_less_taken_up": {"H2(g)": 0.11, "CH3CCH(g)": 0.01}, "left_after_its_purge": {"Al*": 10, "CH2C(CH2)N*": 1.6, "N*": 1.6, "C*": 1.4, "CH2C(C)CH2*": 0.99, "Al(CH3CH(CH2)CH3)*": 0.74}, "change_in_solids": {"Al(s)": 0.064}}, {"dose": "Al(CH3CH(CH2)CH3)3", "gases_given_off_less_taken_up": {"CH3C(CH2)CH3(g)": 280000, "H2(g)": 140000, "Al(CH3CH(CH2)CH3)3(g)": -95000, "CH3CH(CH3)CH3(g)": 1.0, "CH4(g)": 0.3, "CH2CCH2(g)": 0.22, "CH3CCH(g)": 0.075}, "left_after_its_purge": {"Al*": 11, "CH2C(CH2)N*": 1.6, "N*": 1.6, "C*": 1.3, "CH2C(C)CH2*": 1.1, "Al(CH3CH(CH2)CH3)*": 0.74}, "change_in_solids": {"Al(s)": 95000}}]}, "simulated_window_up_to_400_°C": {"rev-vdW-DF2": "none", "r²SCAN+rVV10": "none", "optB88-vdW": "none", "RPBE": "none", "agreement": "No functional has one.", "rev-vdW-DF2, if every adsorbate crowds every other": "none"}}